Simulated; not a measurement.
{"formula": "ZrTi2Pd4Sb4", "space_group": "Pm", "property": "relaxed structure and formation energy", "method": {"name": "r²SCAN", "program": "dft", "known_error": "On compounds other than oxides and halides in our tests, it missed measured formation enthalpies by 0.06 eV per atom and volumes by 1.6% on average. Its competing phases and elements may have used any of our builds. Put on one zero, their energies agreed within 0.13 meV per atom in nine of ten, but about one magnetic run in fifty ended in another state."}, "notes": ["A learned potential took the relaxation's first steps, and DFT finished it. No distortion of lower symmetry was looked for, except any that an order of spins or orbitals brings, so the crystal may be unstable against one.", "The values with spin–orbit coupling rest on a further run, with no atom moved and the spins started along c. All the others leave it out.", "The hull is built from a list of measured and predicted phases of these elements, in the same method. Most of those were relaxed by a learned potential and then loosely by DFT, which in a few left the potential's cell as it was.", "In our tests the cohesive energies of 22 transition metals missed by 0.4 eV per atom on average, and a compound carries its elements' errors in proportion.", "The states at the Fermi level are averaged over about 0.1 eV.", "A label such as Ti1 counts that element's sites, in the structure's order.", "Our list of phases has no other structure of this formula, so none was compared."], "caution": "Some of these results are doubtful; see the notes after them.", "values": {"formation_energy_eV_per_atom": -0.63, "energy_above_hull_meV_per_atom": 85, "cohesive_energy_eV_per_atom": 4.42, "band_gap_eV": 0.0, "states_at_fermi_level_per_eV_per_atom": 0.23, "unenhanced_sommerfeld_coefficient_mJ_per_K2_per_mol_of_atoms": 0.55, "density_g_per_cm3": 8.32, "volume_Å3_per_atom": 19.96, "magnetic_order": "antiferromagnetic", "kind_of_order_is_decided_in_this_method": true, "net_moment_μB_per_formula_unit": 0.0, "formation_energy_with_spin_orbit_eV_per_atom": -0.626, "band_gap_with_spin_orbit_eV": 0.0, "states_at_fermi_level_with_spin_orbit_per_eV_per_atom": 0.24, "dimensions_of_bonding": 3, "is_polar": true, "nearest_neighbours_Å": {"Pd–Sb": 2.59, "Ti–Sb": 2.74, "Zr–Pd": 2.91}, "neighbours": {"Zr": "6 Pd at 2.91 to 3.33 Å and 5 Sb (3 at 2.92 and 2 at 3.08 Å)", "Ti1": "5 Sb (3 at 2.89 and 2 at 3.01 Å), 6 Pd at 2.89 to 3.33 Å and 1 Ti at 3.28 Å", "Ti2": "5 Sb (1 at 2.74, 2 at 2.79 and 2 at 2.93 Å), 5 Pd (1 at 2.98, 2 at 2.99 and 2 at 3.29 Å) and 1 Ti at 3.28 Å", "Pd1": "4 Sb (2 at 2.63, 1 at 2.65 and 1 at 2.76 Å), 4 Ti (2 at 2.99 and 2 at 3.09 Å), 2 Pd at 3.10 Å and 1 Zr at 3.33 Å", "Pd2": "4 Sb (1 at 2.59, 2 at 2.70 and 1 at 2.73 Å), 2 Pd at 2.84 Å, 1 Zr at 2.91 Å and 4 Ti (2 at 3.06 and 2 at 3.29 Å)", "Pd3": "4 Sb (2 at 2.66, 1 at 2.69 and 1 at 2.78 Å), 2 Pd at 2.84 Å, 1 Ti at 2.89 Å and 2 Zr at 3.01 Å", "Pd4": "4 Sb (1 at 2.63, 2 at 2.66 and 1 at 2.69 Å), 2 Ti at 2.98 and 3.33 Å, 2 Pd at 3.10 Å and 2 Zr at 3.12 Å", "Sb1": "4 Pd (1 at 2.65, 2 at 2.66 and 1 at 2.73 Å) and 4 Ti (2 at 2.79 and 2 at 3.01 Å)", "Sb2": "4 Pd (1 at 2.59, 2 at 2.66 and 1 at 2.76 Å), 4 Ti (2 at 2.89 and 2 at 2.93 Å) and 1 Zr at 2.92 Å", "Sb3": "4 Pd (2 at 2.63 and 2 at 2.69 Å), 1 Ti at 2.89 Å and 2 Zr at 2.92 Å", "Sb4": "4 Pd (1 at 2.63, 2 at 2.70 and 1 at 2.78 Å), 1 Ti at 2.74 Å and 2 Zr at 3.08 Å"}, "shortest_distances_of_other_pairs_Å": {"Sb–Sb": 3.73, "Zr–Ti": 3.83}, "lowest_mixture_of_other_formulas": [{"formula": "Ti3Pd4Sb4", "space_group": "I-42m", "share_of_atoms": 0.667, "formation_energy_eV_per_atom": -0.656, "structure_is_from": "OQMD"}, {"formula": "Zr3Pd4Sb4", "space_group": "I-42m", "share_of_atoms": 0.333, "formation_energy_eV_per_atom": -0.832, "structure_is_from": "OQMD"}], "energy_above_that_mixture_meV_per_atom": 85}, "structure": {"cell": {"a": 6.658, "b": 4.165, "c": 7.917, "beta": 90.47}, "sites": [["Zr", "1a", 0, 0, 0], ["Ti", "1b", 0.0835, 0.5, 0.4005], ["Ti", "1b", 0.5642, 0.5, 0.4959], ["Pd", "1a", 0.3869, 0, 0.2691], ["Pd", "1a", 0.9064, 0, 0.6403], ["Pd", "1b", 0.1589, 0.5, 0.7605], ["Pd", "1b", 0.6924, 0.5, 0.1357], ["Sb", "1a", 0.3123, 0, 0.5968], ["Sb", "1a", 0.7959, 0, 0.3256], ["Sb", "1b", 0.2927, 0.5, 0.0819], ["Sb", "1b", 0.745, 0.5, 0.8073]], "relaxed_in": "r²SCAN", "before_relaxation": {"source": "a calculated one from the Open Quantum Materials Database", "space_group": "Pm", "cell": {"a": 6.628, "b": 4.157, "c": 7.999, "beta": 90.29}, "sites": [["Zr", "1a", 0, 0, 0], ["Ti", "1b", 0.0869, 0.5, 0.3982], ["Ti", "1b", 0.5702, 0.5, 0.4959], ["Pd", "1a", 0.3901, 0, 0.2658], ["Pd", "1a", 0.9053, 0, 0.6407], ["Pd", "1b", 0.1624, 0.5, 0.7598], ["Pd", "1b", 0.6959, 0.5, 0.136], ["Sb", "1a", 0.316, 0, 0.5933], ["Sb", "1a", 0.8016, 0, 0.3272], ["Sb", "1b", 0.2939, 0.5, 0.0792], ["Sb", "1b", 0.7403, 0.5, 0.808]]}}, "notes_on_the_results": {"notes": ["The formation energy is relative to ω-Zr (lower in r²SCAN than its usual form), ω-Ti (lower in r²SCAN than its usual form), fcc Pd (ferromagnetic in r²SCAN, unlike the real metal; the moments lower that metal by about 10 meV per Pd atom) and rhombohedral Sb.", "Only some starts reach its moments, and DFT often gives such a metal moments that the real one lacks, so this one's may not be real."]}, "run_times": {"relaxation_and_ground_state": ["The learned potential PET-MAD, first guess at the structure, which DFT may not use (11 atoms): 16 s on 4 vCPUs (AMD EPYC).", "r²SCAN single point, 7 runs (11 atoms): from 23 s (168 k-points, light settings) to 60 s (48 k-points, spin-polarised) on 4 vCPUs (AMD EPYC), summing to 3.7 min.", "r²SCAN single point, 19 runs: from 13 s (11 atoms, 144 k-points, spin-polarised, light settings) to 92 s (22 atoms, 192 k-points, spin-polarised) on 16 vCPUs (AMD EPYC), summing to 12 min.", "r²SCAN relaxation, 4 runs: from 26 s (11 atoms, 192 k-points, 7 steps) to 2.1 min (22 atoms, 96 k-points, spin-polarised, 6 steps) on 16 vCPUs (AMD EPYC), summing to 4.2 min.", "r²SCAN single point with band energies (22 atoms, 192 k-points, bands at 180 k-points, spin-polarised): 3.4 min on 16 vCPUs (AMD EPYC).", "r²SCAN single point with density of states (22 atoms, 54 k-points, 432-point k-mesh for the density of states, spin-polarised): 1.7 min on 16 vCPUs (AMD EPYC).", "r²SCAN+SOC single point with density of states (22 atoms, 54 k-points, 432-point k-mesh for the density of states): 3.4 min on 16 vCPUs (AMD EPYC).", "Together these used 6.9 vCPU-hours."]}}